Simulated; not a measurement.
{"formula": "Pt3ZnSi5", "space_group": "C2/c", "property": "band gap", "method": {"name": "HSE06, without phonons or spin–orbit coupling", "program": "dft", "known_error": "In our tests HSE06 closed several narrow gaps, of up to 0.3 eV, and an optical one of 0.75 eV. A zero can also be false where the real crystal has a lower symmetry."}, "values": {"band_gap_eV": 0.0, "band_gap_with_spin_orbit_eV": null}, "structure": {"cell": {"a": 12.996, "b": 5.771, "c": 8.075, "beta": 108.58}, "sites": [["Pt", "4a", 0, 0, 0], ["Pt", "8f", 0.1737, 0.4852, 0.3376], ["Zn", "4e", 0, 0.7296, 0.25], ["Si", "4e", 0, 0.2495, 0.25], ["Si", "8f", 0.1623, 0.2525, 0.5876], ["Si", "8f", 0.1651, 0.2459, 0.0775]], "relaxed_in": "r²SCAN", "starting_structure": "a calculated one from the Alexandria database"}, "ground_state": {"method": "r²SCAN", "program": "dft", "energy_above_hull_meV_per_atom": 0, "band_gap_eV": 0.0, "band_gap_with_spin_orbit_eV": 0.0, "magnetic_order": "none"}, "notes_on_the_results": {"notes": ["HSE06 with spin–orbit coupling wasn't run, since so plain a metal would have no gap with it either."]}, "run_times": {"this_property": ["HSE06 single point with band energies (18 atoms, 60 k-points, bands at 13 k-points): 43 s on 16 vCPUs (AMD EPYC)."]}}